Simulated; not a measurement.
{"property": "how strain changes a hop's barrier", "host": "hexagonal La2O3", "formula": "La2O3", "defect": "an interstitial Pd", "symbol": "Pd_i", "method": "Plane-wave PAW DFT, in a supercell of 120 sites with one k-point away from Γ, Gaussian smearing of 0.01 eV and no symmetry, at 0 K and without vibrations, dispersion or spin–orbit coupling. The starts are the lowest form and the highest saddle of the lowest path for long-range travel that a search with elastic bands had found in r²SCAN, without strain and with an older build. r²SCAN relaxed the atoms to 0.005 eV/Å without strain, and to 0.01 at each strain of the series. The saddle, to twice those forces, came from a minimum-mode search that tested its curvature and order once but not its ends, and was mostly followed by relaxations across that mode and our own Newton steps along it. HSE06 and PBEsol each moved the atoms again, without strain. Each method has its own lattice and elastic constants, and its cutoff's middle is 570 eV in r²SCAN, 510 eV in HSE06 and 510 eV in PBEsol. Each relaxed cell was searched for lower electronic states. A strained one starts from the unstrained structure and magnetic order, so another form may come lower under strain. Dipoles come from the stress less the perfect supercell's, averaged over the defect's own symmetry.", "known_error": "This kind missed its check against measurements. The main methods missed five measured migration volumes, all small, by 93% of their mean size on average. Only one was in a host with a gap, germanium, where r²SCAN has the right sign but over twice the size. No saddle's anisotropy was checked. A migration volume can depend on the supercell's size, mostly in oxides and Ge. In r²SCAN a larger supercell changed 13 of 77 migration volumes by over 10% and 0.5 Å³, with a median of 19% among those. Ten of them were among the 32 in oxides, and two among the five in Ge.", "definitions": "Strain and stress are positive in tension. The conventional cell's a lies along x and its b in the plane of x and y, and tensors are listed as xx, yy, zz, yz, xz and xy. The elastic dipole is minus the formation energy's slope in the strain, with the atoms' chemical potentials fixed. The relaxation volume is that energy's slope in the pressure, where 1 Å³ is 6.24 meV/GPa. It's the crystal's change of volume at a fixed number of sites. An atom's listed neighbours are only its nearest, and may leave out bonds that are over about a tenth longer. The barrier is the saddle's energy over the lowest form's, which needn't lie beside it, and leaves out the defect's formation. The migration dipole is the saddle's less the mean over the lowest form's orientations, and a positive migration volume means that pressure raises the barrier. Under biaxial strain the crystal is a film on the named plane with a free face, and under uniaxial stress a bar along the named direction with free sides, both by linear elasticity. Slopes are for the printed orientation under each equivalent plane or direction. The series takes at each sign the one that lowers the energy most, as if the defect could turn, and does so for the form and the saddle separately, so it gives the easiest copy of this hop, which needn't be enough for long-range travel. The barrier's slopes hold only while a strain splits the lowest form's orientations by less than kT.", "notes": ["Another form lay within 0.15 eV of the lowest, and could fall below it under strain.", "This charge needn't be the stable one at a given Fermi level.", "Without strain, one such path runs only within one plane, or any equivalent one, and the search found none as low that spreads further.", "At a uniaxial strain of -1% in r²SCAN, the saddle may have changed its form, as an atom moved 0.33 Å."], "host_crystal": {"space_group": "P-3m1", "a_b_c_Å": {"r²SCAN": [3.935, 3.935, 6.127], "HSE06": [3.919, 3.919, 6.139], "PBEsol": [3.906, 3.906, 6.041]}, "volume_per_atom_Å3": {"r²SCAN": 16.43, "HSE06": 16.33, "PBEsol": 15.97}, "bulk_modulus_GPa": {"r²SCAN": 116, "HSE06": 117, "PBEsol": 117}, "elastic_constants_in_r²SCAN_GPa": {"C11": 212, "C12": 127, "C13": 85, "C14": 31, "C24": -31, "C33": 134, "C44": 64, "C56": 31, "C66": 43}, "band_gap_eV": {"r²SCAN": 4.23, "HSE06": 5.28, "PBEsol": 3.77}, "gap_under_pressure_meV_per_GPa": {"r²SCAN": 1.8, "HSE06": 5.2, "PBEsol": 2.1}}, "lowest_form": {"charge": 0, "net_spin_μB": 0, "structure_in_r²SCAN": {"point_group_within_0.1_Å": "2/m", "in_words": "One Pd lies between the sites, with 2 O at 2.07 Å and 2 La at 2.60 Å. One O has 1 Pd at 2.07 Å, 2 La at 2.35 Å, 1 La at 2.52 Å and 1 La at 2.73 Å, and lies 0.88 Å from a site of O, which in the perfect crystal has 4 neighbours at a mean 2.39 Å. The host's other largest moves are O by 0.88 Å, La by 0.69 Å, La by 0.68 Å and O by 0.36 Å.", "nearest_atoms_Å": ["O -0.46 0.28 0.89", "Pd 0.46 -0.28 -0.89", "O 1.39 -0.82 -2.66", "La -0.52 2.61 0.64", "La -2.52 -0.83 0.64", "La 1.69 -0.96 1.30", "La -0.76 0.42 -3.07", "La -0.55 0.32 3.62", "O 1.75 1.59 2.30"]}, "Bader_charges_and_volumes_in_r²SCAN": "Pd -0.02 e and 21.1 Å³; O -1.29 e and 12.0 Å³; the perfect host's La +2.09 e and 18.8 Å³; the perfect host's O -1.39 e and 14.8 Å³", "elastic_dipole_eV": {"r²SCAN": [17.1, 14.9, 20.2, -3.1, 5.4, -1.9], "HSE06": [17.7, 15.5, 20.8, -3.2, 5.6, -1.8], "PBEsol": [16.8, 14.6, 20.2, -3.3, 5.7, -1.9]}, "relaxation_volume_Å3": {"r²SCAN": 25.8, "HSE06": 26.2, "PBEsol": 25.5}}, "saddle": {"charge": 0, "net_spin_μB": 0, "structure_in_r²SCAN": {"point_group_within_0.1_Å": "2", "in_words": "One Pd lies between the sites, with 2 O at 2.27 Å, 2 O at 2.54 to 2.55 Å, 2 La at 2.66 Å and 2 La at 3.04 to 3.05 Å. One O has 1 Pd at 2.27 Å, 3 La at 2.34 to 2.43 Å and 1 La at 2.78 Å, and lies 0.85 Å from a site of O, which in the perfect crystal has 4 neighbours at a mean 2.39 Å. The host's other largest moves are O by 0.85 Å, La by 0.54 Å, La by 0.53 Å and O by 0.37 Å.", "nearest_atoms_Å": ["O 0.71 0.13 -0.88", "Pd -0.71 -0.13 0.88", "O -1.20 1.25 2.61", "La 2.73 1.29 -0.70", "La 0.78 -2.21 -0.77", "La -1.30 1.46 -1.19", "O 0.80 -1.98 1.73", "O -3.07 0.26 0.01", "La 0.96 0.18 2.93", "La 0.78 0.10 -3.65", "O -1.48 -1.17 -2.35", "La -3.28 0.16 2.50"]}, "Bader_charges_and_volumes_in_r²SCAN": "Pd +0.04 e and 18.4 Å³; O -1.31 e and 12.8 Å³", "elastic_dipole_eV": {"r²SCAN": [13.6, 12.3, 17.0, -0.7, 1.2, -1.1], "HSE06": [14.2, 12.9, 17.6, -0.9, 1.5, -1.1], "PBEsol": [13.5, 12.2, 17.4, -1.0, 1.7, -1.1]}, "relaxation_volume_Å3": {"r²SCAN": 21.5, "HSE06": 22.0, "PBEsol": 21.6}}, "hop": {"largest_moves_between_its_ends": "Pd by (1.0, 1.7, 0.3) Å, O by (-0.1, 0.0, -0.9) Å and O by (0.1, -0.1, 0.8) Å", "barrier_eV": {"r²SCAN": 0.12, "HSE06": 0.11, "PBEsol": 0.08}, "migration_dipole_eV": {"r²SCAN": [-2.4, -3.6, -3.2, -0.7, 1.2, -1.1], "HSE06": [-2.4, -3.7, -3.2, -0.9, 1.5, -1.1], "PBEsol": [-2.2, -3.5, -2.9, -1.0, 1.7, -1.1]}, "migration_volume_Å3": {"r²SCAN": -4.3, "HSE06": -4.3, "PBEsol": -3.9}, "slopes_of_the_barrier": {"meV_per_%_of_biaxial_strain": {"(0 0 1)": {"r²SCAN": 19, "HSE06": 23, "PBEsol": 20}}, "meV_per_%_of_strain_under_uniaxial_stress": {"[1 0 0], [0 1 0]": {"r²SCAN": -12, "HSE06": -15, "PBEsol": -13}, "[1 1 0]": {"r²SCAN": 35, "HSE06": 41, "PBEsol": 39}}}, "classical_rates_with_an_assumed_prefactor_of_1e13_per_s": {"at_400_°C": "A method's barrier is under 3 kT, so such a rate doesn't apply."}}, "agreement_of_the_methods": "Each of the defect's volumes and slopes has 3 methods. Of the 6 that aren't close to zero, they agree on every sign, and their range is a median 12% of the largest size.", "series_in_r²SCAN": {"hydrostatic_pressure": {"volume_change_%": [-1.5, 0.0, 1.5], "pressure_GPa": [1.79, 0.0, -1.68], "lowest_form": {"change_in_formation_energy_meV": [286, 0, -276], "mean_distance_from_Pd_to_its_2_nearest_O_Å": [2.065, 2.074, 2.082]}, "saddle": {"change_in_formation_energy_meV": [241, 0, -226], "mean_distance_from_Pd_to_its_2_nearest_O_Å": [2.212, 2.267, 2.322]}, "barrier_eV": [0.074, 0.119, 0.168]}, "biaxial_strain_on_(0 0 1)": {"strain_%": [-2.0, -1.0, 0.0, 1.0, 2.0], "stress_GPa": [-5.02, -2.41, 0.0, 2.2, 4.2], "volume_change_per_unit_strain": 0.73, "lowest_form": {"change_in_formation_energy_meV": [100, 55, 0, -69, -155], "mean_distance_from_Pd_to_its_2_nearest_O_Å": [2.072, 2.073, 2.074, 2.074, 2.075]}, "saddle": {"change_in_formation_energy_meV": [60, 36, 0, -49, -116], "mean_distance_from_Pd_to_its_2_nearest_O_Å": [2.225, 2.246, 2.267, 2.285, 2.302]}, "barrier_eV": [0.08, 0.099, 0.119, 0.138, 0.158]}, "uniaxial_stress_along_[1 0 0]_unless_another_is_named": {"strain_%": [-1.0, 0.0, 1.0], "stress_GPa": [-0.89, 0.0, 0.87], "volume_change_per_unit_strain": 0.14, "lowest_form": {"direction": ["[1 1 0]", null, "[1 0 0]"], "change_in_formation_energy_meV": [-77, 0, -70], "mean_distance_from_Pd_to_its_2_nearest_O_Å": [2.073, 2.074, 2.075]}, "saddle": {"direction": ["[1 1 0]", null, "[1 0 0]"], "change_in_formation_energy_meV": [-11, 0, -35], "mean_distance_from_Pd_to_its_2_nearest_O_Å": [2.451, 2.267, 2.293]}, "barrier_eV": [0.185, 0.119, 0.153]}}, "run_times": ["r²SCAN relaxation and search for lower states of the perfect supercell, in the DFT code (120 atoms): 177 s on 8 vCPUs (AMD EPYC).", "r²SCAN relaxation and search for lower states, in the DFT code (121 atoms): 942 s on 8 vCPUs (Intel Xeon).", "r²SCAN relaxations and searches for lower states under strain of the perfect supercell, in the DFT code, 4 runs (120 atoms): 315 to 698 s each on 8 vCPUs (AMD EPYC).", "r²SCAN relaxations and searches for lower states under strain, in the DFT code (121 atoms): 5,736 s on 8 vCPUs (Intel Xeon).", "r²SCAN saddle search and search for lower states, in the DFT code (121 atoms): 3,225 s on 8 vCPUs (Intel Xeon).", "r²SCAN saddle searches and searches for lower states under strain, in the DFT code (121 atoms): 7,181 s on 8 vCPUs (Intel Xeon).", "HSE06 relaxation and search for lower states of the perfect supercell, in the DFT code (120 atoms): 48 s on one H200.", "HSE06 relaxation and search for lower states, in the DFT code (121 atoms): 36 s on one H100.", "HSE06 saddle search and search for lower states, in the DFT code (121 atoms): 43 s on one H100.", "PBEsol relaxation and search for lower states of the perfect supercell, in the DFT code (120 atoms): 154 s on 8 vCPUs (AMD EPYC).", "PBEsol relaxation and search for lower states, in the DFT code (121 atoms): 215 s on 8 vCPUs (AMD EPYC).", "PBEsol saddle search and search for lower states, in the DFT code (121 atoms): 614 s on 8 vCPUs (Intel Xeon)."]}